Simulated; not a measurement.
{"formula": "Sr2CaWN4", "space_group": "Pmn2_1", "property": "piezoelectric response", "method": {"name": "r²SCAN, from the Berry phases and stresses of strained cells, the Born charges and the vibrations at Γ, at 0 K", "program": "dft", "known_error": "In our tests of r²SCAN on three crystals like wurtzite, d₃₃ was 2 to 20% from the measured one, and a soft crystal's coefficients, or those whose electrons' and atoms' parts largely cancel, can be much further off."}, "notes": ["The coefficients are the independent ones of one domain, in Voigt's notation, with x along a and y in the plane of a and b. e is for a held strain, and d for a free crystal. Both change sign in the inverted crystal.", "The values leave out spin–orbit coupling.", "The remaining notes are on the crystal's structure and ground state.", "The gap in r²SCAN is typically 20 to 30% too narrow, by our tests."], "values": {"largest_longitudinal_e_C_per_m2": null, "largest_longitudinal_d_pC_per_N": null, "largest_shear_d_pC_per_N": null, "size_of_hydrostatic_d_pC_per_N": null, "largest_longitudinal_g_mV_m_per_N": null, "largest_thickness_coupling_k2_percent": null, "largest_shear_thickness_coupling_k2_percent": null, "largest_clamped_film_e31f_C_per_m2": null, "largest_harvesting_figure_GPa": null, "e_C_per_m2": null, "d_pC_per_N": null}, "structure": {"cell": {"a": 7.669, "b": 6.862, "c": 5.637}, "sites": [["Sr", "4b", 0.2443, 0.1762, 0], ["Ca", "2a", 0, 0.3563, 0.4923], ["W", "2a", 0, 0.6703, 0.9682], ["N", "2a", 0, 0.4103, 0.0739], ["N", "2a", 0, 0.6605, 0.6416], ["N", "4b", 0.2099, 0.8042, 0.044]], "relaxed_in": "r²SCAN", "starting_structure": "a calculated one from the Alexandria database"}, "ground_state": {"method": "r²SCAN", "program": "dft", "energy_above_hull_meV_per_atom": 55, "magnetic_order": "none"}, "notes_on_the_results": {"notes": ["No reliable coefficients were found. With the atoms free, the lowest eigenvalue of the elastic constants, which counts a shear's constant twice, is −8.7 GPa, and still −2.4 GPa with the vibrations and strains stiffened by their likely error, so in this method the structure is mechanically unstable. The lowest eigenvalue belongs to the strain ε₆, with x along a and y in the plane of a and b. What the strained cells gave in r²SCAN follows. Those numbers are for a cell that is held in this shape, and don't count as results. Elastic constants, with the atoms free and no field: C₁₁ = 115, C₁₂ = 77.6, C₁₃ = 61.8, C₂₂ = 130, C₂₃ = 75.5, C₃₃ = 80.7, C₄₄ = 43.8, C₅₅ = 41.4 and C₆₆ = −4.3 GPa. Piezoelectric stress coefficients, with x along a and y in the plane of a and b: e₁₅ = 0.33, e₂₄ = 0.20, e₃₁ = 0.46, e₃₂ = 0.62 and e₃₃ = −1.33 C/m²."]}, "run_times": {"this_property": ["r²SCAN DFPT Γ-point phonons, permittivity and Born charges with their ground state (16 atoms, 48 k-points, further k-points of its own for the field's response): 1.8 min on 16 vCPUs (Intel Xeon).", "r²SCAN single point with Berry-phase polarisation, 7 runs (16 atoms, 80 k-points): 34 to 45 s each on 4 vCPUs (Intel Xeon), summing to 4.2 min.", "Together these used 45 vCPU-minutes."]}}